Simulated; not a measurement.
{"formula": "HfV2", "space_group": "I4/mmm", "property": "electric field gradients and quadrupole couplings", "method": {"name": "r²SCAN", "program": "dft", "known_error": "In our tests on 74 crystals, none a known magnet or with a U, 83 quadrupole couplings lay typically 10% from the measured ones, but small ones can be far off, and in four salts with nearly degenerate d orbitals Fe's Mössbauer splittings were mostly 1.6 to 3 times too large."}, "notes": ["The gradients are for atoms at rest. Vzz is the tensor's principal value of largest size. A coupling is the size of eQVzz/h, for the isotope's tabulated quadrupole moment Q (Stone, IAEA, INDC(NDS)-0833, 2021).", "Spin–orbit coupling is left out, which can move the gradients at and beside Hf. In our tests it moved some heavy elements' by next to nothing, and Bi's in Bi₂Se₃ by over half.", "The gradients are those of the magnetic state, whose order, uneven filling of the orbitals or slight distortion can give a site a gradient or an asymmetry that the structure's symmetry forbids. Where it makes a site's atoms differ, the largest is given. An NQR line leaves out the hyperfine field of that order, which would split it.", "The remaining notes are on the crystal's structure and ground state.", "r²SCAN can give a metal moments that are too large, or that the real one lacks, and can choose the wrong order.", "r²SCAN's large moments on V made several metals' volumes over 5% too large in our tests."], "caution": "Some of these results are doubtful; see the notes after them.", "structure": {"cell": {"a": 3.239, "c": 9.898}, "sites": [["Hf", "2a", 0, 0, 0], ["V", "4e", 0, 0, 0.325]], "relaxed_in": "r²SCAN", "starting_structure": "a calculated one from the Alexandria database"}, "values": {"sites": {"Hf": {"Vzz_1e21_V_per_m2": 7.23, "asymmetry": 0.51, "isotope": "177Hf", "quadrupole_coupling_size_MHz": 589, "highest_NQR_line_MHz": 123}, "V": {"Vzz_1e21_V_per_m2": 1.02, "asymmetry": 0.28, "Vzz_axis": "along c", "isotope": "51V", "quadrupole_coupling_size_MHz": 1.28, "highest_NQR_line_MHz": 0.272}}}, "ground_state": {"method": "r²SCAN", "program": "dft", "energy_above_hull_meV_per_atom": 7, "magnetic_order": "antiferromagnetic"}, "notes_on_the_results": {"notes": ["By Löwdin's projections, V's d orbitals hold 3.88 electrons, and dxy + dx²−y² − (dxz + dyz)/2 − dz² is +0.01, with z along the axis of Vzz. These counts move charge from anions to cations, so they compare only between sites with like neighbours, and to about 0.03 electron. A positive imbalance makes Vzz more positive, but uneven p orbitals, which aren't counted, often outweigh it.", "At Hf, a coarser mesh of k-points may change the gradient by up to a quarter, or by 0.04 × 10²¹ V/m² where it is small.", "The remaining notes are on the crystal's structure and ground state.", "In its magnetic order, a distortion strains the crystal by up to 1.6%, which is averaged out in the structure that is given."]}, "run_times": {"this_property": ["r²SCAN single point with electric field gradients, 2 runs (6 atoms, spin-polarised): 42 s (1,890 k-points) and 88 s (3,888 k-points) on 16 vCPUs (Intel Xeon).", "r²SCAN single point (6 atoms, 900 k-points, spin-polarised): 87 s on 4 vCPUs (Intel Xeon).", "Together these used 40 vCPU-minutes."]}}